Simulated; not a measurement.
{"formula": "RhIrCuSi", "space_group": "F-43m", "property": "orbital make-up of the electronic states", "method": {"name": "r²SCAN, with Löwdin's projections of the states", "program": "our DFT code", "known_error": "In our tests on 61 crystals, our DFT code and VASP agreed within 0.05 eV on a centre and 1 point on a share nine times in ten, but another choice of orbitals often changes a share by 10 to 60% of itself, and typically moves a centre by 0.1 eV, or by 0.3 for an early metal's d and 0.7 for a metal's p."}, "notes": ["Our DFT code projects the states on free atoms' orbitals, made orthogonal by Löwdin's method, and our own script averages over energy, so counts and shares are approximate.", "A shell's centre is the mean energy of the middle 80% of its filled states, over all its element's atoms, and its marks are the means around their 10% and 90% points. Its count includes its share of the bonds, so a formally empty shell has one too.", "Energies are from the Fermi level, and states are counted down to −12 eV, or −17 for Si 3p. A shell may have gaps between its marks, so its centre is a mean and needn't be a level. Weight in a distant band can pull a mark far out, and the centre too.", "Densities of states are of both spins, and are converged to about 5%, except beside narrow peaks and in dips. Those at the Fermi level are averaged over about 0.1 eV, so beside a steep edge they take in its tail.", "The rest of the states lies in shells that aren't named, such as most elements' outer s, or in no orbital, as between the atoms. Most metals' empty p shells aren't projected on, so their neighbours' counts and shares take in part of that weight.", "These states are calculated without spin–orbit coupling, which would split Ir 5d."], "values": {"filled_shells": {"Rh 4d": {"electrons_per_atom": 8.5, "centre_eV": -3.11, "lower_mark_eV": -6.0, "upper_mark_eV": -0.8}, "Ir 5d": {"electrons_per_atom": 8.2, "centre_eV": -3.43, "lower_mark_eV": -6.2, "upper_mark_eV": -0.8}, "Cu 3d": {"electrons_per_atom": 9.7, "centre_eV": -2.74, "lower_mark_eV": -4.8, "upper_mark_eV": -1.0}, "Si 3p": {"electrons_per_atom": 2.8, "centre_eV": -5.24, "lower_mark_eV": -7.5, "upper_mark_eV": -2.0}}, "states_at_the_fermi_level_per_eV_per_atom": 0.3, "mean_states_per_eV_per_atom_in_ranges_from_the_fermi_level": {"−1.5 to 0 eV": 0.86, "−0.3 to 0 eV": 0.39, "0 to 0.3 eV": 0.27, "0 to 1.5 eV": 0.35}, "shares_at_the_fermi_level_percent": {"Ir 5d": 34, "Rh 4d": 34, "Cu 3d": 14, "Si 3p": 7, "the rest": 11}, "states_at_the_fermi_level_per_eV_per_atom_of_its_element": {"Rh 4d": 0.41, "Ir 5d": 0.41, "Cu 3d": 0.17, "Si 3p": 0.091}}, "structure": {"cell": {"a": 5.86}, "sites": [["Rh", "4a", 0, 0, 0], ["Ir", "4b", 0.5, 0.5, 0.5], ["Cu", "4c", 0.25, 0.25, 0.25], ["Si", "4d", 0.75, 0.75, 0.75]], "relaxed_in": "r²SCAN", "starting_structure": "a calculated one from the Alexandria database"}, "ground_state": {"method": "r²SCAN", "program": "our DFT code", "energy_above_hull_meV_per_atom": 31, "magnetic_order": "none"}, "notes_on_the_results": {"notes": ["Within 1.5 eV of the Fermi level the density of states, per eV and atom and averaged over about 0.1 eV, is highest (1.24) at −0.95 eV. It stays above half of that from −1.33 to −0.33 eV. Within 1.5 eV of the Fermi level it is lowest (0.17) at +0.55 eV."]}, "run_times": {"this_property": ["Our DFT code, r²SCAN single point with density of states (4 atoms, 11×11×11 k-mesh, 19×19×19 k-mesh for the density of states): 19 s on 4 vCPUs (AMD EPYC)."]}}